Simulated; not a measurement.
{"formula": "CaMg14TiO16", "space_group": "P4/mmm", "property": "relaxed structure and formation energy", "method": {"name": "r²SCAN+U (U = 1.4 eV on Ti)", "program": "dft", "known_error": "On oxides and halides with a U in our tests, it missed measured formation enthalpies by 0.03 eV per atom and volumes by 1% on average. Its competing phases and elements may have used any of our builds. Put on one zero, their energies agreed within 0.13 meV per atom in nine of ten, but about one magnetic run in fifty ended in another state."}, "notes": ["A learned potential took the relaxation's first steps, and DFT finished it. No distortion of lower symmetry was looked for, except any that an order of spins or orbitals brings, so the crystal may be unstable against one.", "The hull is built from a list of measured and predicted phases of these elements, in the same method. Most of those were relaxed by a learned potential and then loosely by DFT, which in a few left the potential's cell as it was.", "The energies of the metals with a U, and of O₂, F₂ and Cl₂, each have a shift that is fitted to measured formation enthalpies.", "A label such as Mg1 counts that element's sites, in the structure's order.", "The formation energy is relative to fcc Ca, hcp Mg, Ti's fitted energy and O₂'s fitted energy.", "The relaxed crystal is itself among the listed phases, one from the Materials Project.", "In our tests on oxides, the gap in r²SCAN with a U missed measured ones by 0.5 eV on average, and was about as often too wide as too narrow.", "r²SCAN+U can choose the wrong magnetic order, or give one to a crystal that really has none."], "caution": "Some of these results are doubtful; see the notes after them.", "structure": {"cell": {"a": 8.531, "c": 4.286}, "sites": [["Ca", "1a", 0, 0, 0], ["Mg", "2f", 0, 0.5, 0], ["Mg", "4j", 0.2522, 0.2522, 0], ["Mg", "4m", 0.2557, 0, 0.5], ["Mg", "4o", 0.2478, 0.5, 0.5], ["Ti", "1c", 0.5, 0.5, 0], ["O", "1b", 0, 0, 0.5], ["O", "1d", 0.5, 0.5, 0.5], ["O", "2e", 0, 0.5, 0.5], ["O", "4k", 0.2504, 0.2504, 0.5], ["O", "4l", 0.2628, 0, 0], ["O", "4n", 0.2444, 0.5, 0]], "relaxed_in": "r²SCAN+U (U = 1.4 eV on Ti)", "before_relaxation": {"source": "a calculated one from the Materials Project", "space_group": "P4/mmm", "cell": {"a": 8.629, "c": 4.318}, "sites": [["Ca", "1a", 0, 0, 0], ["Mg", "2f", 0, 0.5, 0], ["Mg", "4j", 0.2522, 0.2522, 0], ["Mg", "4m", 0.2552, 0, 0.5], ["Mg", "4o", 0.2477, 0.5, 0.5], ["Ti", "1c", 0.5, 0.5, 0], ["O", "1b", 0, 0, 0.5], ["O", "1d", 0.5, 0.5, 0.5], ["O", "2e", 0, 0.5, 0.5], ["O", "4k", 0.2501, 0.2501, 0.5], ["O", "4l", 0.2627, 0, 0], ["O", "4n", 0.2457, 0.5, 0]]}}, "values": {"formation_energy_eV_per_atom": -2.975, "energy_above_hull_meV_per_atom": 67, "band_gap_eV": 1.32, "density_g_per_cm3": 3.64, "volume_Å3_per_atom": 9.75, "magnetic_order": "antiferromagnetic", "kind_of_order_is_decided_in_this_method": true, "net_moment_μB_per_formula_unit": 0.0, "dimensions_of_bonding": 3, "is_polar": false, "nearest_neighbours_Å": {"Mg–O": 2.02, "Ca–O": 2.14, "Ti–O": 2.14}, "neighbours": {"Ca": "6 O (2 at 2.14 and 4 at 2.24 Å) [CaO₆ octahedron]", "Mg1": "6 O (2 at 2.02, 2 at 2.09 and 2 at 2.14 Å) [MgO₆ octahedron]", "Mg2, Mg3 and Mg4": "6 O at 2.08 to 2.18 Å [MgO₆ octahedron, angles 86 to 95°]", "Ti": "6 O (2 at 2.14 and 4 at 2.18 Å) [TiO₆ octahedron]", "O1": "2 Ca at 2.14 Å and 4 Mg at 2.18 Å", "O2": "2 Ti at 2.14 Å and 4 Mg at 2.15 Å", "O3 and O4": "6 Mg at 2.08 to 2.14 Å", "O5": "5 Mg (1 at 2.02, 2 at 2.14 and 2 at 2.15 Å) and 1 Ca at 2.24 Å", "O6": "5 Mg (1 at 2.09, 2 at 2.11 and 2 at 2.14 Å) and 1 Ti at 2.18 Å"}, "shortest_distances_of_other_pairs_Å": {"Mg–Mg": 2.97, "Mg–Ti": 2.99, "Ca–Mg": 3.04}, "lowest_mixture_of_other_formulas": [{"formula": "MgO", "space_group": "Fm-3m", "share_of_atoms": 0.875, "formation_energy_eV_per_atom": -3.047, "structure_is_from": "the Materials Project"}, {"formula": "CaTi2O4", "space_group": "Cmcm", "share_of_atoms": 0.073, "formation_energy_eV_per_atom": -3.281, "structure_is_from": "the Materials Project"}, {"formula": "CaO", "space_group": "Fm-3m", "share_of_atoms": 0.042, "formation_energy_eV_per_atom": -3.293, "structure_is_from": "the Materials Project"}, {"formula": "Ti", "share_of_atoms": 0.01}], "energy_above_that_mixture_meV_per_atom": 67}, "notes_on_the_results": {"notes": ["Through its 6 O, Ca shares edges with 12 Mg, and corners with 2 Ca (Ca–O–Ca 180°) and 4 Mg. Through its 6 O, each Mg shares edges with 0 to 2 Ca, 10 to 12 Mg and 0 to 2 Ti, and corners with 0 to 2 Ca, 2 to 6 Mg (Mg–O–Mg 175 to 180°) and 0 to 2 Ti. Through its 6 O, Ti shares edges with 12 Mg, and corners with 4 Mg and 2 Ti (Ti–O–Ti 180°).", "Another structure of this formula, one from the Materials Project in space group Pmmm, lies 3 meV per atom above the crystal, which counts as a tie, and has nearly the same volume.", "The lowest calculated mixture of competing phases rests on the fitted energy of Ti, with which that metal's compounds are usually off by 0.1 eV for each of its atoms, and seldom by over 0.3. Alloys and other metal-rich compounds of Ti are left out in r²SCAN+U, and one of them might lower the mixture.", "Occupations of the d shells' natural orbitals, out of 1 for each spin, with U = 1.4 eV on Ti: Ti, majority 0.98 × 2, 0.15 × 2, 0.07 and minority 0.14 × 2, 0.07 × 2, 0.06.", "The electrons with a U may settle in several states, and this is the lowest that a search found in this cell. The orbitals with a U have less symmetry than the starting structure, and the atoms were free to follow.", "Whether the band gap is direct is left open, since the calculated cell, of 64 atoms, is nearly 32 copies of a smaller one, whose bands it folds together."]}, "run_times": {"relaxation_and_ground_state": ["The learned potential PET-MAD, first guess at the structure, which DFT may not use (32 atoms): 19 s on 4 vCPUs (AMD EPYC).", "r²SCAN+U single point (32 atoms, 32 k-points, spin-polarised): 69 s on 4 vCPUs (Intel Xeon).", "r²SCAN+U search for the lowest filling of the orbitals (32 atoms, 8 k-points, spin-polarised, light settings): 3.5 min on 4 vCPUs (Intel Xeon).", "r²SCAN+U search for the lowest filling of the orbitals (64 atoms, 8 k-points, spin-polarised, light settings): 31 s on 16 vCPUs (Intel Xeon).", "r²SCAN+U single point, 6 runs (32 atoms): from 18 s (40 k-points, light settings) to 49 s (32 k-points, spin-polarised) on 4 vCPUs (Intel Xeon), summing to 3.9 min.", "r²SCAN+U single point, 11 runs (spin-polarised): from 12 s (32 atoms, 40 k-points, light settings) to 60 s (32 atoms, 192 k-points) on 16 vCPUs, summing to 4.5 min.", "r²SCAN+U relaxation, 4 runs (spin-polarised): from 49 s (32 atoms, 72 k-points, 5 steps) to 2.8 min (64 atoms, 72 k-points, 4 steps) on 16 vCPUs (Intel Xeon), summing to 5.5 min.", "r²SCAN+U single point with band energies, 2 runs (64 atoms, 72 k-points, spin-polarised): 2.2 min (bands at 29 k-points) and 5.1 min (bands at 107 k-points) on 16 vCPUs (Intel Xeon).", "Together these used 5.4 vCPU-hours."]}}